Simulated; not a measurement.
{"formula": "CuNiSe3", "space_group": "C2/m", "property": "magnetic ground state among collinear orders", "method": {"name": "r²SCAN", "program": "dft", "known_error": "On metals of V to Ni other than oxides and halides in our tests, it told rightly whether a magnet has a net moment or is an antiferromagnet in 82 of 96, made strong magnets' net moments 14% too large on average, and gave moments to 13 of 22 that have no magnetic order. Its competing phases and elements may have used any of our builds. Put on one zero, their energies agreed within 0.13 meV per atom in nine of ten, but about one magnetic run in fifty ended in another state."}, "values": {"magnetic_order": "none", "kind_of_order_is_decided_in_this_method": true, "net_moment_μB_per_formula_unit": 0.0}, "structure": {"cell": {"a": 11.403, "b": 3.643, "c": 9.79, "beta": 113.37}, "sites": [["Cu", "4i", 0.1583, 0, 0.4432], ["Ni", "4i", 0.3464, 0, 0.1615], ["Se", "4i", -0.0029, 0, 0.2035], ["Se", "4i", 0.3013, 0, 0.9031], ["Se", "4i", 0.3564, 0, 0.4108]], "relaxed_in": "r²SCAN", "starting_structure": "a calculated one from the Alexandria database"}, "ground_state": {"method": "r²SCAN", "program": "dft", "energy_above_hull_meV_per_atom": 55}, "notes_on_the_results": {"notes": ["No lower state came from starting with parallel or opposed spins."]}}